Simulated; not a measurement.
{"formula": "DyAuGe", "space_group": "P6_3mc", "property": "Mössbauer parameters", "of": {"nucleus": "197Au"}, "method": {"name": "r²SCAN", "program": "our DFT code", "known_error": "Those of linear gold(I) were 11 to 38% too small, and those of square-planar gold(III) up to 1.9 mm/s off, most of all where the measured one is near zero."}, "notes": ["Spin–orbit coupling is left out, which can move the gradients at and beside Au. In our tests it moved some heavy elements' by next to nothing, and Bi's in Bi₂Se₃ by over half.", "The line was fitted to shifts from −1.47 to +2.45 mm/s, so one outside that range may be further off.", "The remaining notes are on the crystal's structure and ground state.", "Dy is calculated as trivalent, with its 4f electrons held in the core, so their moment and levels are left out. Its PAW file is pslibrary's, regenerated with an added f projector that was set by agreement with VASP.", "The ground state's values with spin–orbit coupling are our DFT code's without it, plus the changes that VASP finds in r²SCAN, since our DFT code can't add it with our PAW files that hold 4f electrons in the core."], "caution": "The crystal's structure or ground state is in some doubt; see the notes after the results.", "structure": {"cell": {"a": 4.423, "c": 7.336}, "sites": [["Dy", "2a", 0, 0, 0], ["Au", "2b", "1/3", "2/3", 0.2115], ["Ge", "2b", "1/3", "2/3", 0.792]], "relaxed_in": "r²SCAN", "starting_structure": "a calculated one from the Materials Project"}, "values": {"sites": {"Au": {"isomer_shift_mm_per_s": null, "quadrupole_splitting_mm_per_s": 1.94, "Vzz_1e21_V_per_m2": 18.3, "asymmetry": 0, "Vzz_axis": "along c"}}}, "ground_state": {"method": "r²SCAN", "program": "our DFT code", "energy_above_hull_meV_per_atom": 0, "magnetic_order_without_4f_moments": "none"}, "notes_on_the_results": {"notes": ["The parameters are for atoms at rest. Velocities are for the γ ray of 77.3 keV. The splitting has the sign of eQVzz, for the ground level's tabulated quadrupole moment Q of +547 mb (Stone, IAEA, INDC(NDS)-0833, 2021).", "At Au the isomer shift comes out as +3.42 mm/s.", "By Löwdin's projections in our DFT code, Au's d orbitals hold 9.55 electrons, and dxy + dx²−y² − (dxz + dyz)/2 − dz² is −0.07, with z along the axis of Vzz. These counts move charge from anions to cations, so they compare only between sites with like neighbours, and to about 0.03 electron. A positive imbalance makes Vzz more positive, but uneven p orbitals, which aren't counted, often outweigh it.", "The isomer shift is against a source in Pt, from the density at the nucleus by a straight line that is fitted to the measured shifts of 12 sites. It misses those by nearly a fifth of their range, so the shift isn't given as a value. Any hyperfine field from the 4f moments of Dy is left out.", "The remaining notes are on the crystal's structure and ground state.", "Learned potentials relaxed some other structures of this formula and put them higher, and DFT didn't calculate them, so one may still be lower."]}, "run_times": {"this_property": ["Our DFT code, r²SCAN single point with electric field gradients (6 atoms, 3,971 k-points): 94 s on 4 vCPUs (Intel Xeon).", "Our DFT code, r²SCAN single point with electric field gradients on a coarser k-mesh as a check (6 atoms, 2,025 k-points): 43 s on 4 vCPUs (Intel Xeon).", "Our DFT code, r²SCAN single point (6 atoms, 847 k-points): 15 s on 4 vCPUs (AMD EPYC).", "Together these used 10 vCPU-minutes."]}}